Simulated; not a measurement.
{"material": "amorphous Hf₅₃La₃₈Zr₉ oxynitride with 36% N", "nominal_atomic_percent": {"Hf": 20.92, "La": 15.0, "N": 21.79, "O": 38.74, "Zr": 3.55}, "how_its_cells_were_made": "The learned potential PET-MAD-S 1.6 cooled 6 melts of about 99 atoms (starting temperature 4400 to 4500 K) at 97 to 99 K/ps, with its pressure corrected to DFT's, to 45% of their starting temperature, and then to 300 K in a few ps. VASP, in r²SCAN+rVV10 without spin, then relaxed each glass's atoms and volume at 0 K. Springs kept the hot anions from pairing. So fast a quench leaves more disorder than a real glass has, and the composition may really crystallise or unmix.", "cell": "Number 1 of 6. One cell's values scatter about the glass's.", "atoms_in_the_cell": {"Hf": 20, "La": 15, "N": 21, "O": 37, "Zr": 3}, "structure": {"method": "A learned potential's quench, last relaxed in r²SCAN+rVV10 by our DFT code.", "cubic_cell_side_angstrom": 11.346, "positions_angstrom": {"Hf": [[4.48, 1.68, 1.49], [4.65, 1.7, 7.25], [2.34, 8.41, 9.12], [0.36, 1.06, 1.86], [10.58, 7.09, 4.11], [4.63, 9.14, 0.0], [10.9, 10.48, 4.43], [8.18, 8.85, 4.89], [5.52, 3.27, 10.28], [8.42, 3.08, 0.12], [8.19, 5.32, 4.12], [8.29, 6.12, 0.96], [6.08, 0.28, 10.28], [5.66, 7.61, 2.72], [6.45, 2.7, 4.64], [11.08, 4.87, 2.04], [5.27, 8.99, 7.45], [5.47, 4.58, 1.76], [3.0, 10.58, 2.57], [10.1, 2.77, 4.33]], "La": [[2.7, 3.15, 4.03], [8.4, 4.03, 7.59], [6.1, 6.41, 9.68], [4.81, 5.45, 6.32], [8.09, 9.01, 10.32], [7.86, 0.24, 6.83], [10.39, 7.52, 7.97], [11.21, 9.04, 0.43], [0.31, 1.56, 7.16], [2.43, 0.6, 9.98], [2.49, 6.43, 0.59], [7.75, 11.3, 2.04], [11.23, 4.36, 9.92], [2.61, 7.58, 4.57], [10.01, 0.58, 10.14]], "N": [[2.5, 1.31, 2.17], [0.9, 7.14, 9.65], [8.97, 2.9, 9.57], [10.5, 4.86, 4.39], [4.78, 11.12, 6.65], [10.71, 4.93, 7.65], [6.89, 5.94, 2.62], [4.19, 3.52, 0.37], [5.13, 2.99, 3.0], [6.73, 9.5, 6.14], [9.46, 10.24, 5.78], [3.27, 8.55, 7.11], [6.78, 9.24, 3.34], [8.23, 3.21, 3.67], [4.84, 1.57, 9.27], [0.48, 7.17, 5.7], [9.7, 4.66, 0.54], [6.61, 1.75, 0.26], [3.3, 10.06, 4.47], [8.79, 6.97, 5.24], [6.85, 4.64, 0.05]], "O": [[3.89, 8.73, 1.91], [10.03, 8.92, 3.44], [5.47, 4.43, 8.59], [5.79, 7.1, 7.55], [7.77, 11.25, 9.24], [4.12, 5.97, 2.17], [9.3, 10.42, 0.61], [0.6, 2.09, 9.4], [0.81, 2.97, 5.45], [2.58, 5.23, 5.31], [6.48, 10.19, 0.38], [0.23, 3.0, 2.71], [6.09, 7.63, 0.52], [4.95, 0.04, 2.71], [1.13, 4.69, 0.61], [9.79, 1.73, 0.88], [10.34, 0.8, 3.49], [6.82, 0.7, 4.51], [2.65, 1.29, 7.36], [2.51, 9.39, 10.94], [9.47, 6.17, 2.58], [8.36, 6.82, 9.1], [4.23, 11.28, 0.13], [5.46, 9.55, 9.41], [4.88, 7.22, 4.55], [0.59, 0.14, 0.1], [1.71, 10.31, 8.46], [4.41, 3.0, 5.65], [6.65, 2.26, 6.76], [0.9, 10.44, 2.58], [10.22, 9.48, 9.55], [9.53, 2.21, 6.21], [0.8, 6.7, 2.53], [9.3, 7.69, 0.38], [0.94, 11.11, 5.7], [6.82, 4.64, 5.49], [3.91, 7.44, 10.18]], "Zr": [[2.73, 10.55, 6.55], [0.52, 5.07, 5.98], [5.47, 10.47, 4.59]]}}, "density": {"method": "The volume that VASP's r²SCAN+rVV10 gave after the learned potential's quench.", "known_error": "It was 4% from the measured density (root mean square) in 45 oxide glasses and dense films.", "g_per_cm3": 7.75}, "thermal_conductivity": {"method": "Calculated by the harmonic theory of Allen and Feldman, in r²SCAN+rVV10 without spin, by our plane-wave PAW DFT code. That relaxed the cell's atoms again at its volume, to 0.003 eV/Å, and found its force constants by perturbation theory, at 500 eV and Γ. They were interpolated to 4×4×4 wavevectors, with the long-ranged forces of the Born charges. A mode's diffusivity sums its couplings to the others by the heat flux, and we gave that sum's delta function a Gaussian's standard deviation of 1 meV, which is four spacings of the lower half of the modes. The modes have Bose–Einstein statistics, and the structure is frozen at every temperature. Anharmonicity, the long free paths of sound waves, any electrons' heat and a film's interfaces are left out.", "known_error": "It usually reads low, and it failed its check on films. For about 55 bulk oxide glasses at room temperature, it gave a median 0.8 of the measured value, and 0.65 to 1.1 for eight in ten. About a quarter of those were measured as diffusivities, which we multiplied by our own heat capacities. For 19 oxide and nitride films the median was 0.8 too, but that range was 0.5 to 1.6, and it predicted the changes between one laboratory's films no better than assuming none. In–Zn and In–Ga–Zn oxides read 0.45 to 0.75, and no oxide of Hf or Zr could be checked. Other temperatures are nearly unchecked, and the cold values can be much lower still, as Si₃N₄'s was at 100 K.", "at_300_k_w_per_m_k": 0.697, "along_x_y_and_z_at_300_k_w_per_m_k": [0.721, 0.704, 0.667], "by_temperature_w_per_m_k": {"100 K": 0.365, "150 K": 0.491, "200 K": 0.585, "250 K": 0.651, "300 K": 0.697, "400 K": 0.754, "500 K": 0.785, "600 K": 0.804}}, "dielectric_response": {"method": "Perturbation theory in r²SCAN+rVV10 by our DFT code, on a shifted 2×2×2 mesh, with the ions' part from the harmonic modes at Γ. One soft mode can dominate that part in a cell.", "known_error": "These weren't themselves checked against measurements. In 356 oxide cells both constants were a median 2% above those of a method in VASP, whose static constant erred by about 25% against measured oxides. That one was 1.6 to 1.8 times too high for five of nine films with much La or Zr, and only 0.4 to 0.6 of the four highest measured constants, those of Nb₂O₅, SrTa₂O₆, LaLuO₃ and a bismuth borate.", "electronic_dielectric_constant": 5.2, "static_dielectric_constant": 25.5, "mean_born_charges_e": {"Hf": 4.47, "La": 4.22, "N": -3.15, "O": -2.7, "Zr": 4.4}}, "run_times": ["r²SCAN+rVV10 relaxation, perturbation theory with a field and Allen–Feldman sums in our DFT code (96 atoms): 825 s on 16 vCPUs (AMD EPYC)."]}